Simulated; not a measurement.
{"material": "amorphous Sb₃₇S₆₃", "nominal_atomic_percent": {"S": 63.0, "Sb": 37.0}, "how_its_cells_were_made": "A learned potential (a NEP) cooled 6 melts of about 100 atoms (starting temperature 1200 K) at 0.7 K/ps, under 0.3 GPa, and another, PET-MAD, annealed them. VASP, in r²SCAN+rVV10 without spin, then relaxed each glass's atoms and volume at 0 K. The melts were cooled under a load, which was chosen to bring six trial glasses near their measured densities. So fast a quench leaves more disorder than a real glass has, and the composition may really crystallise or unmix.", "cell": "Number 5 of 6. One cell's values scatter about the glass's.", "atoms_in_the_cell": {"S": 62, "Sb": 36}, "structure": {"method": "A learned potential's quench, last relaxed in r²SCAN+rVV10 by our DFT code.", "cubic_cell_side_angstrom": 13.787, "positions_angstrom": {"S": [[5.69, 5.19, 11.89], [13.1, 0.16, 13.61], [0.69, 0.56, 6.68], [0.03, 3.83, 4.53], [12.43, 0.92, 3.4], [4.14, 5.4, 1.52], [8.32, 11.88, 8.27], [0.31, 7.38, 13.66], [6.33, 11.64, 7.89], [9.42, 7.6, 10.77], [6.37, 5.46, 4.45], [2.73, 0.39, 13.3], [2.18, 8.32, 2.91], [0.95, 3.17, 0.86], [0.27, 11.26, 2.96], [4.79, 8.07, 11.03], [0.02, 12.83, 10.03], [2.7, 10.26, 0.2], [3.75, 12.05, 10.88], [4.01, 13.72, 5.52], [12.19, 3.77, 8.36], [8.36, 5.88, 4.76], [4.99, 8.9, 5.41], [6.92, 11.89, 4.39], [11.64, 12.2, 7.17], [10.66, 1.8, 6.62], [9.04, 1.44, 3.31], [1.83, 4.23, 8.16], [7.26, 3.38, 8.97], [5.54, 2.16, 13.7], [6.36, 9.8, 1.04], [9.8, 9.12, 0.14], [4.63, 3.28, 6.84], [2.1, 11.27, 7.67], [7.49, 12.99, 0.98], [12.84, 10.67, 13.65], [10.6, 9.17, 7.69], [10.4, 11.72, 2.93], [10.97, 10.92, 10.68], [0.29, 9.09, 5.95], [7.17, 8.26, 8.34], [9.08, 2.25, 13.78], [11.51, 4.31, 1.82], [10.97, 1.55, 10.85], [0.68, 2.52, 11.04], [8.48, 8.88, 3.64], [4.03, 12.34, 2.34], [2.74, 7.65, 7.93], [11.49, 6.69, 5.46], [3.75, 2.25, 2.88], [7.48, 10.51, 11.43], [1.52, 9.36, 10.8], [12.41, 8.0, 2.59], [7.43, 6.17, 1.25], [3.15, 5.73, 5.08], [8.63, 3.77, 12.52], [7.24, 0.51, 11.15], [13.27, 7.1, 8.87], [7.3, 1.8, 5.76], [12.04, 5.16, 11.54], [2.01, 5.73, 11.36], [4.23, 2.21, 10.45]], "Sb": [[3.2, 2.74, 12.63], [5.48, 0.16, 3.52], [8.07, 11.05, 2.43], [12.8, 10.75, 8.78], [0.1, 4.75, 9.82], [5.56, 7.09, 2.63], [1.96, 10.23, 4.46], [4.19, 5.88, 10.04], [7.79, 8.39, 12.61], [6.03, 1.52, 7.82], [8.86, 9.67, 9.54], [9.38, 6.8, 2.59], [1.61, 11.64, 12.13], [9.15, 0.19, 5.49], [6.47, 2.94, 11.28], [2.99, 2.21, 5.37], [9.33, 0.25, 12.28], [5.72, 3.57, 1.98], [11.64, 8.93, 12.27], [10.37, 3.91, 10.16], [2.63, 7.93, 12.66], [7.11, 9.77, 6.36], [12.77, 2.56, 12.91], [0.41, 9.29, 1.43], [10.99, 6.75, 7.88], [10.64, 0.16, 1.9], [2.01, 13.48, 8.65], [1.18, 6.16, 6.66], [3.61, 10.06, 9.38], [13.76, 5.08, 2.42], [4.75, 6.76, 6.62], [11.92, 9.07, 4.77], [5.28, 11.94, 0.25], [12.38, 0.62, 8.02], [11.4, 3.1, 4.11], [1.12, 0.72, 1.42]]}}, "density": {"method": "The volume that VASP's r²SCAN+rVV10 gave after the learned potential's quench.", "known_error": "It was about 4% under the measured density in 32 chalcogenide glasses and films.", "g_per_cm3": 4.04}, "thermal_conductivity": {"method": "Calculated by the harmonic theory of Allen and Feldman, in r²SCAN+rVV10 without spin, by our plane-wave PAW DFT code. That relaxed the cell's atoms again at its volume, to 0.003 eV/Å, and found its force constants by perturbation theory, at 300 eV and Γ. They were interpolated to 4×4×4 wavevectors, with the long-ranged forces of the Born charges. A mode's diffusivity sums its couplings to the others by the heat flux, and we gave that sum's delta function a Gaussian's standard deviation of 0.53 meV, which is four spacings of the lower half of the modes. The modes have Bose–Einstein statistics, and the structure is frozen at every temperature. Anharmonicity, the long free paths of sound waves, any electrons' heat and a film's interfaces are left out.", "known_error": "It usually reads low, and it failed its check on changes. For about 35 chalcogenide glasses and films at room temperature, it gave a median of about 0.75 of the measured value, and 0.6 to 1.15 for eight in ten. Most bulk selenides read about 0.7, as did Ge₂Sb₂Te₅, the best-measured film, while one laboratory's films and two Te-rich glasses mostly read high. It followed the changes among bulk Ge–Ga–Se glasses, but among like tellurides it did worse than assuming none. Other temperatures are unchecked, and many such glasses soften or crystallise below 600 K.", "at_300_k_w_per_m_k": 0.228, "along_x_y_and_z_at_300_k_w_per_m_k": [0.232, 0.202, 0.251], "by_temperature_w_per_m_k": {"100 K": 0.172, "150 K": 0.201, "200 K": 0.215, "250 K": 0.223, "300 K": 0.228, "400 K": 0.233, "500 K": 0.236, "600 K": 0.237}}, "run_times": ["r²SCAN+rVV10 relaxation, perturbation theory with a field and Allen–Feldman sums in our DFT code (98 atoms): 522 s on 16 vCPUs (AMD EPYC)."]}